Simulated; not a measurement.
{"formula": "SrCaAg4In2", "space_group": "R-3m", "property": "Bader charges", "method": {"name": "r²SCAN, with Bader's analysis of the density", "program": "our DFT code", "known_error": "In our tests on over 100 crystals, our DFT code's and VASP's mean charges of an element differed by 0.01 e in the median, and by about 0.3 e at most, in perchlorates, where our DFT code's match a calculation with all the electrons."}, "notes": ["A Bader charge is not an oxidation state: in a salt it's usually smaller, and in an alloy it also counts how the atoms share the space.", "Our own script averages the atoms' charges, and gives any maximum of the density on a bond between two like atoms of a non-metal or metalloid to those atoms.", "Electrons between the atoms, as in an electride, count as an atom's unless the density has a maximum there."], "values": {"mean_charges_e": {"Sr": 1.39, "Ca": 1.39, "Ag": -0.66, "In": -0.07}, "mean_basin_volumes_Å3": {"Sr": 20.4, "Ca": 14.3, "Ag": 26.3, "In": 26.6}}, "structure": {"cell": {"a": 4.826, "c": 28.727}, "sites": [["Sr", "3a", 0, 0, 0], ["Ca", "3b", 0, 0, 0.5], ["Ag", "6c", 0, 0, 0.1117], ["Ag", "6c", 0, 0, 0.3979], ["In", "6c", 0, 0, 0.2443]], "relaxed_in": "r²SCAN", "starting_structure": "a calculated one from the Alexandria database"}, "ground_state": {"method": "r²SCAN", "program": "our DFT code", "energy_above_hull_meV_per_atom": 63, "magnetic_order": "none"}, "run_times": {"this_property": ["Our DFT code, r²SCAN single point with Bader charges (8 atoms, 500 k-points): 24 s on 4 vCPUs (AMD EPYC)."]}}